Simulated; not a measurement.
{"formula": "K3V(O2)4", "space_group": "I-42m", "property": "spin–orbit splittings at the band edges", "method": {"name": "r²SCAN with spin–orbit coupling", "program": "dft", "known_error": "In our tests on 11 semiconductors with no atom heavier than tellurium, r²SCAN's split-off energies were typically 5% under the measured ones (in Carrier and Wei, arXiv:cond-mat/0403409), while its gaps are usually too narrow, and its spin splittings have had only one test against measurement (Sakano et al., arXiv:1205.3005)."}, "notes": ["The bands, and so the gap, were made self-consistent with spin–orbit coupling, with no atom moved.", "Coordinates of k are in the reciprocal axes of the conventional cell.", "The remaining notes are on the crystal's structure and ground state.", "The gap in r²SCAN is typically 20 to 30% too narrow, by our tests."], "structure": {"cell": {"a": 6.703, "c": 7.592}, "sites": [["K", "2a", 0, 0, 0], ["K", "4d", 0, 0.5, 0.25], ["V", "2b", 0, 0, 0.5], ["O", "8i", 0.135, 0.135, 0.3162], ["O", "8i", 0.2043, 0.2043, 0.4866]], "relaxed_in": "r²SCAN", "starting_structure": "a calculated one from the Materials Cloud three-dimensional crystals database, as copied in the data set Massive Atomic Diversity"}, "values": {"r²SCAN_gap_without_the_coupling_eV": 1.46, "r²SCAN_gap_with_the_coupling_eV": 1.46, "valence_top_at": "zone-boundary point k = (0.5, 0.5, 0)", "conduction_bottom_at": "zone-boundary point k = (0, 0, 1)", "valence_spin_splitting_meV": 0, "valence_spin_splitting_coefficient_α_eV_Å": "under 0.05", "conduction_spin_splitting_meV": 0, "conduction_spin_splitting_coefficient_α_eV_Å": "under 0.05"}, "ground_state": {"method": "r²SCAN", "program": "dft", "energy_above_hull_meV_per_atom": 159, "magnetic_order": "none"}, "notes_on_the_results": {"notes": ["Without the coupling, neither edge is a threefold level that lies clear of the other bands, so no split-off energy is given.", "Spins at the valence edge: the band's two branches lie within 1 meV of each other. Near the zone-boundary point k = (0.5, 0.5, 0) they have no splitting that is linear in k, or one with a coefficient under 0.05 eV Å.", "Spins at the conduction edge: the band's two branches lie within 1 meV of each other. Near the zone-boundary point k = (0, 0, 1) they have no splitting that is linear in k, or one with a coefficient under 0.05 eV Å."]}, "run_times": {"this_property": ["r²SCAN+SOC single point with band energies (12 atoms, 75 k-points, with a search for the band edges over many further k-points): 22 s on 16 vCPUs (AMD EPYC)."]}}